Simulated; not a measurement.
{"material": "amorphous C₅₃H₄₇ at 2.086 g/cm³", "family": "covalent amorphous films", "design": {"base": "C", "second": "H", "second_percent": 47, "third": null, "third_percent": 0, "fourth": null, "fourth_percent": 0, "packing": 90}, "nominal_atomic_percent": {"C": 53.0, "H": 47.0}, "method": "One cell of this glass, which learned potentials quenched from the melt and DFT then relaxed. One cell's values scatter about the glass's. Springs hindered gas molecules from forming while it was hot, and where there is Si they also hinder any O from bonding to C or H. The density is an input. So fast a quench leaves far more dangling bonds than a real film has, and the composition may really crystallise or unmix. VASP then calculated the cells in r²SCAN+rVV10 at one k-point, without spin. A cell counts as relaxed if no force is over 0.15 eV/Å. A learned potential proposes how the ions follow a strain or a field, and directions in which it slides are pinned. That can leave one cell's modulus a fifth too high. The moduli are Voigt's averages, an upper bound. Neighbours are counted within 0.4 Å of the sum of their covalent radii but not across four-membered rings, and their means are over the atoms other than hydrogen. The mean bond length averages each kind of bond's median, and leaves out bonds to hydrogen. The formation energy is from the elements' crystals and molecules, whose runs had their own cutoff and k-meshes, with no correction. The electrons' responses are plain r²SCAN's. The spectrum is of independent electrons on a finer mesh, with the empty bands raised by HSE06's shift. The index is at 633 nm, from ε∞ in a finite field, with that spectrum's dispersion. A defect's absorption can pull a cell's index below √ε∞.", "check_against_measurements": {"summary": "Against measurements on deposited films, at their measured densities, this method's mean error, and its root-mean-square error in a change, were: Young's modulus 15% high and 31% (9 cases, and 4 with no value); index 31% high and 76% (10 cases, and 7 with no value); dielectric constant κ 4% low and 23% (13 cases, and 1 with no value). Over amorphous materials of all sorts, they were 1% high and 2% for 50 bond lengths, and 1% high and 13% for 53 coordination numbers. The index did no better than predicting no change. No formation energy or thermal conductivity was compared.", "properties": {"Young's modulus": {"bar": "missed, with an error in a change of 31%, against a bar of 22% and 143% for predicting no change", "least_change_taken_as_resolved": "37%"}, "dielectric constant κ": {"bar": "missed, with an error in a change of 23%, against a bar of 15% and 40% for predicting no change", "least_change_taken_as_resolved": "27%"}, "mean bond length": {"bar": "missed, with an error in a change of 2.7% among films, against a bar of 2% and 22% for predicting no change", "least_change_taken_as_resolved": "4%"}, "mean coordination number": {"bar": "missed, with an error in a change of 13% (15% among films), against a bar of 10% and 69% for predicting no change", "least_change_taken_as_resolved": "17%"}}, "failed": {"refractive index": "an error in a change of 76%, against a bar of 3.5% and 18% for predicting no change"}}, "atoms_in_the_cell": {"C": 79, "H": 70}, "density_g_per_cm3": 2.086, "youngs_modulus_gpa": 230.284, "mean_coordination": 3.696, "mean_bond_length_angstrom": 1.51, "formation_energy_ev_per_atom": 0.128, "pressure_gpa": 15.826, "bulk_modulus_gpa": 172.815, "shear_modulus_gpa": 90.102, "hse06_gap_between_levels_at_gamma_ev": 1.041, "failures": ["It gave no response to a field. Its ε∞ was very uneven or far too large, as a level in the gap can make it, and is left out."], "structure_from_the_learned_potential": {"cubic_cell_side_angstrom": 9.327, "positions_angstrom": {"C": [[8.05, 1.105, 1.563], [1.258, 5.215, 8.476], [3.205, 3.894, 0.876], [6.827, 1.597, 7.097], [1.055, 6.089, 4.692], [7.072, 7.731, 4.813], [0.965, 8.709, 0.128], [8.17, 1.248, 7.691], [4.435, 5.629, 3.898], [1.404, 7.263, 0.403], [5.003, 6.327, 1.572], [7.29, 0.149, 2.456], [7.237, 5.402, 0.446], [5.049, 1.699, 4.851], [5.935, 6.226, 0.352], [5.183, 3.011, 4.129], [5.196, 2.342, 1.051], [2.698, 8.662, 3.283], [7.636, 2.998, 3.898], [3.291, 3.896, 8.711], [8.503, 6.124, 9.262], [4.102, 2.833, 8.064], [9.194, 2.133, 5.62], [8.849, 3.321, 3.173], [4.867, 0.898, 1.421], [0.343, 6.242, 0.949], [7.637, 8.037, 2.091], [4.283, 8.109, 5.696], [6.629, 7.415, 6.026], [7.425, 4.701, 1.745], [9.266, 1.279, 6.801], [2.087, 6.464, 8.624], [8.979, 6.69, 6.807], [2.224, 5.085, 2.76], [0.505, 2.148, 3.094], [5.37, 2.605, 8.879], [2.432, 0.131, 2.077], [1.799, 3.606, 6.609], [8.695, 4.17, 7.155], [5.787, 0.195, 8.616], [3.373, 0.83, 1.448], [9.263, 6.644, 5.282], [0.214, 1.357, 1.784], [1.773, 0.031, 8.282], [8.36, 7.284, 4.39], [7.28, 4.167, 6.576], [3.699, 9.158, 6.579], [2.489, 7.145, 7.378], [5.761, 0.404, 2.557], [5.519, 5.776, 2.879], [3.979, 3.324, 3.201], [8.562, 7.271, 2.99], [6.773, 2.784, 6.169], [3.332, 4.634, 3.618], [0.7, 2.34, 0.751], [6.409, 4.625, 2.687], [4.333, 3.415, 1.688], [0.378, 3.585, 6.112], [8.52, 3.921, 1.904], [0.189, 6.452, 2.428], [1.03, 0.07, 1.56], [5.988, 1.484, 8.234], [2.96, 8.519, 7.749], [1.941, 3.987, 8.019], [1.004, 4.921, 0.626], [7.534, 7.047, 7.073], [5.235, 7.233, 6.429], [0.593, 1.442, 4.435], [5.112, 9.23, 0.406], [4.235, 3.348, 6.601], [1.121, 0.504, 6.988], [2.202, 4.647, 1.434], [0.058, 3.712, 0.778], [2.877, 3.158, 5.979], [7.746, 2.24, 5.119], [6.437, 3.525, 3.569], [5.302, 2.844, 5.694], [1.178, 5.884, 3.289], [9.203, 5.51, 7.85]], "H": [[3.264, 2.507, 3.284], [4.004, 6.597, 4.07], [0.127, 0.452, 4.375], [6.576, 4.598, 7.282], [1.097, 9.009, 6.248], [8.096, 0.256, 8.138], [3.05, 1.402, 0.601], [0.05, 4.113, 3.721], [2.206, 0.938, 8.675], [5.126, 7.351, 7.502], [8.055, 8.051, 1.099], [1.818, 5.683, 5.334], [4.731, 7.348, 1.8], [5.792, 0.926, 4.871], [6.718, 7.491, 1.993], [4.794, 8.555, 4.859], [3.552, 1.898, 8.036], [4.054, 1.314, 4.751], [1.883, 1.158, 6.574], [5.105, 4.21, 1.652], [5.345, 5.819, 8.856], [7.592, 2.084, 1.583], [4.4, 4.428, 6.711], [1.635, 1.248, 4.655], [6.394, 8.09, 4.066], [7.226, 4.793, 5.679], [2.147, 7.344, 1.196], [4.911, 5.321, 4.824], [2.895, 4.471, 4.595], [7.099, 4.577, 9.073], [3.035, 6.184, 9.081], [3.455, 9.14, 3.877], [7.495, 1.188, 4.942], [4.061, 5.852, 1.336], [7.53, 7.895, 7.762], [7.636, 0.326, 3.47], [3.843, 4.817, 8.466], [7.902, 0.741, 0.561], [1.809, 8.504, 3.888], [0.559, 8.666, 2.202], [5.04, 6.165, 6.282], [8.662, 3.417, 7.92], [8.711, 3.764, 9.271], [6.174, 2.536, 1.456], [1.381, 3.161, 8.439], [3.448, 7.556, 5.288], [6.186, 6.505, 3.325], [0.198, 7.543, 7.195], [6.215, 7.221, 0.033], [3.046, 0.395, 5.941], [5.97, 3.506, 8.768], [9.248, 8.703, 9.156], [8.294, 1.882, 8.572], [4.449, 0.529, 6.916], [0.333, 4.223, 5.239], [7.046, 6.265, 7.631], [5.287, 8.843, 2.967], [4.771, 8.249, 0.619], [3.265, 6.524, 6.947], [3.644, 8.409, 8.58], [5.68, 1.176, 3.268], [1.742, 7.213, 6.611], [6.085, 8.763, 7.928], [3.063, 7.667, 3.029], [1.761, 2.45, 0.918], [8.218, 7.128, 9.024], [0.583, 1.893, 9.106], [1.477, 2.606, 2.921], [6.609, 0.729, 6.464], [2.789, 2.65, 5.039]]}}, "structure_relaxed_by_dft": {"cubic_cell_side_angstrom": 9.327, "positions_angstrom": {"C": [[8.005, 1.134, 1.616], [1.306, 5.23, 8.482], [3.259, 3.829, 0.899], [6.895, 1.651, 7.111], [1.093, 6.14, 4.672], [7.068, 7.747, 4.818], [0.923, 8.717, 0.127], [8.276, 1.534, 7.857], [4.533, 5.63, 3.891], [1.408, 7.284, 0.403], [5.066, 6.286, 1.557], [7.235, 0.151, 2.487], [7.278, 5.36, 0.376], [5.111, 1.658, 4.881], [5.983, 6.198, 0.321], [5.215, 2.952, 4.107], [5.144, 2.225, 1.039], [2.658, 8.752, 3.343], [7.671, 3.083, 3.913], [3.344, 3.895, 8.717], [8.54, 6.122, 9.239], [4.152, 2.835, 8.063], [9.263, 2.258, 5.646], [8.9, 3.378, 3.183], [4.84, 0.742, 1.336], [0.366, 6.252, 0.944], [7.634, 8.05, 2.1], [4.226, 8.177, 5.686], [6.623, 7.459, 6.032], [7.461, 4.651, 1.662], [0.008, 1.449, 6.889], [2.113, 6.483, 8.624], [8.994, 6.663, 6.792], [2.295, 5.141, 2.732], [0.517, 2.163, 3.117], [5.397, 2.564, 8.897], [2.394, 0.116, 2.066], [1.85, 3.647, 6.607], [8.74, 4.227, 7.134], [5.792, 0.154, 8.491], [3.348, 0.67, 1.331], [9.281, 6.665, 5.275], [0.188, 1.362, 1.817], [1.622, 9.326, 8.172], [8.372, 7.301, 4.392], [7.306, 4.221, 6.574], [3.577, 9.226, 6.555], [2.498, 7.151, 7.368], [5.673, 0.296, 2.527], [5.615, 5.767, 2.864], [3.968, 3.277, 3.217], [8.561, 7.283, 2.996], [6.824, 2.827, 6.163], [3.408, 4.654, 3.6], [0.721, 2.332, 0.778], [6.283, 4.48, 2.482], [4.138, 3.147, 1.681], [0.432, 3.671, 6.081], [8.564, 3.953, 1.895], [0.206, 6.471, 2.429], [0.991, 0.066, 1.557], [6.007, 1.465, 8.173], [2.863, 8.562, 7.71], [1.991, 3.999, 8.027], [1.05, 4.939, 0.633], [7.555, 7.092, 7.078], [5.208, 7.305, 6.427], [0.624, 1.506, 4.49], [5.163, 9.118, 0.275], [4.296, 3.361, 6.603], [0.661, 0.146, 6.962], [2.247, 4.685, 1.46], [0.129, 3.732, 0.777], [2.929, 3.198, 5.984], [7.81, 2.308, 5.133], [6.455, 3.459, 3.515], [5.356, 2.84, 5.684], [1.21, 5.949, 3.281], [9.239, 5.518, 7.838]], "H": [[3.217, 2.509, 3.435], [4.11, 6.609, 4.076], [0.141, 0.523, 4.47], [6.595, 4.637, 7.286], [9.151, 8.8, 7.088], [8.227, 0.589, 8.385], [3.024, 1.105, 0.401], [0.147, 4.148, 3.697], [1.956, 1.011, 8.38], [5.09, 7.407, 7.501], [8.073, 8.089, 1.115], [1.868, 5.719, 5.298], [4.686, 7.291, 1.722], [5.853, 0.883, 4.9], [6.724, 7.492, 1.972], [4.737, 8.613, 4.839], [3.575, 1.912, 8.021], [4.109, 1.279, 4.847], [1.153, 9.159, 6.047], [5.553, 4.115, 1.747], [5.374, 5.835, 8.815], [7.574, 2.121, 1.679], [4.486, 4.441, 6.711], [1.668, 1.307, 4.717], [6.367, 8.056, 4.069], [7.235, 4.856, 5.679], [2.155, 7.38, 1.194], [5.011, 5.301, 4.812], [2.954, 4.501, 4.575], [7.161, 4.568, 8.963], [3.064, 6.22, 9.094], [3.354, 9.322, 3.936], [7.588, 1.256, 4.941], [4.18, 5.706, 1.353], [7.599, 7.971, 7.728], [7.541, 0.311, 3.52], [3.889, 4.825, 8.512], [7.83, 0.809, 0.603], [1.754, 8.578, 3.924], [0.526, 8.65, 2.19], [4.996, 6.243, 6.257], [8.754, 3.46, 7.867], [8.795, 3.78, 9.26], [6.09, 2.406, 1.524], [1.406, 3.176, 8.428], [3.422, 7.579, 5.273], [6.369, 6.398, 3.306], [0.274, 7.449, 7.191], [6.283, 7.198, 0.034], [2.869, 0.479, 5.965], [6.023, 3.457, 8.862], [9.193, 8.673, 9.19], [8.223, 2.286, 8.629], [4.319, 0.602, 6.911], [0.408, 4.333, 5.228], [7.049, 6.347, 7.667], [5.263, 8.676, 2.881], [4.838, 8.121, 0.445], [3.312, 6.559, 6.965], [3.532, 8.531, 8.566], [5.455, 1.024, 3.265], [1.763, 7.158, 6.583], [6.11, 8.777, 7.758], [3.095, 7.769, 3.157], [1.788, 2.373, 0.956], [8.239, 7.125, 9.015], [0.591, 1.89, 9.133], [1.501, 2.588, 2.913], [6.864, 0.745, 6.501], [2.841, 2.698, 5.041]]}}, "run_times": ["melt and quenches on learned NEPs in LAMMPS, and an anneal on PET-MAD-S 1.6, 6 runs (149 atoms): 14,319 to 14,519 s each on 4 vCPUs (AMD EPYC).", "r²SCAN+rVV10 relaxation in VASP, 5 runs (149 atoms): 375 to 1,608 s each on 16 vCPUs (AMD EPYC).", "r²SCAN response to a field in VASP, with no result, 3 runs: 48 to 100 s each on 16 vCPUs (AMD EPYC).", "r²SCAN+rVV10 elastic constants in VASP, 5 runs (149 atoms): 660 to 1,275 s each on 16 vCPUs (AMD EPYC, Intel Xeon).", "HSE06 levels in VASP, 4 runs (149 atoms): 87 to 501 s each on 16 vCPUs (AMD EPYC, Intel Xeon).", "r²SCAN optical spectrum in VASP, 4 runs (149 atoms): 409 to 1,184 s each on 16 vCPUs (AMD EPYC, Intel Xeon).", "r²SCAN response to a field in VASP (149 atoms): 878 s on 16 vCPUs (AMD EPYC).", "r²SCAN+rVV10 force constants in VASP (149 atoms): 591 s on 16 vCPUs (AMD EPYC)."]}